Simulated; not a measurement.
{"title": "Diffusion of Ru through θ-TaN, by Ta vacancies", "series": ["Guests in θ-TaN, on the Ta site", "Ru in conducting nitrides, on a metal's site"], "method": "Plane-wave PAW DFT in our DFT code, in a neutral periodic cell of the ideal crystal, of fixed size, at 0 K, with no zero-point energy or spin–orbit coupling. The learned potential PET-OMat-S 1.0 proposed starting structures, and gives none of the values. r²SCAN relaxed them with quicker settings: a 2×2×2 k-mesh, a smearing of 0.2 eV, coarser grids, larger cores for a host's late metals, and plane waves that fade out around 390 eV. r²SCAN's energies are single points at those structures, on a 6×6×6 mesh (interpolated from a coarser one) with that cutoff at 510 eV and a search for lower electronic and magnetic states, and are extrapolated from a smearing of 0.1 eV to none. PBEsol, RPBE and optB86b-vdW gave single points on the coarse mesh, with spin only where r²SCAN has moments and with those structures stretched to each one's own lattice, and take r²SCAN's correction for the mesh. Tantalum has 13 valence electrons. ", "search": "The potential found 15 forms and tried 84 paths between them. r²SCAN then made 14 relaxations, screened the saddles that could matter by single points, and made 7 climbing-image elastic bands, from bent starts. No saddle's vibrations were calculated. The search allows one vacancy, within 5.2 Å of the guest, and at most one host atom on a wrong site, so it leaves out clusters of vacancies. This is diffusion through the perfect lattice, while in a real film grain boundaries are often much faster.", "definitions": "The migration barrier is the highest saddle of the lowest path found on which the guest can travel without end, over the defect's lowest form. The pair has to travel as a whole, so the vacancy must also get round the guest, or leave it and come back. A binding energy is positive where the two attract. The activation energies are the highest saddle over the lone guest on its site, with and without the cost of making the vacancy, and hold at low temperature while few guests are paired. But where a vacancy costs less than the binding energy, most guests on these sites are paired in equilibrium, so the one with equilibrium vacancies counts from the pair, and equals the migration barrier. Clusters aren't allowed for. A guest that prefers another sort of site has to pay that difference too. A removed host atom goes to a reservoir at either of two limits. Each is where the host meets that pure element (body-centred cubic Ta; N₂ gas) or, if that comes first, where the other element's vacancies cost nothing. Each method has its own limits, which are named as in r²SCAN. These are outer bounds, which ignore antisites, the host's other compounds and any that the guest would form. A relaxation volume is by how much the defect would swell the crystal at a fixed shape (which the bulk modulus also assumes), and directions are on the conventional cell's three axes.", "known_errors": "Against measurements, the main method's activation energies with equilibrium vacancies, taken at a pure element's chemical potential or midway between the two and not at these records' narrower limits, were 51% off on average (2.25 eV, and at worst 101% too high, for Mo in MoSi₂) for 10 cases in TiC, ZrC, NbC, NiAl, MoSi₂, TiSi₂, CoSi₂ and TiN, and 9 were too high. That misses our mark for the values. The other functionals erred alike. The cell's size and the search's limits explain a part. The rest, which wasn't tested, is probably that real samples are off stoichiometry, and diffuse by clusters of defects or along boundaries. So diffusion in a real film may be many decades faster. The barrier wasn't checked apart from the other terms. In tests, a final mesh 1.6 times as dense moved 9 barriers by 0.01 eV on average (0.4% of their size, and 0.03 eV at most), and 21 vacancies' formation energies by 0.03 eV on average (1.4% of their size, and 0.13 eV at most). Cells of twice the size moved 14 barriers by 0.09 eV on average (3.0% of their size, and 0.39 eV at most), and 12 vacancies' formation energies by 0.07 eV on average (2.3% of their size, and 0.29 eV at most). VASP in our DFT code's place moved 7 barriers by 0.01 eV on average (0.3% of their size, and 0.02 eV at most), and 4 vacancies' formation energies by 0.01 eV on average (0.3% of their size, and 0.02 eV at most). The search can miss a lower path or form. Of 53 routes that a test searched again, twice as hard and with other potentials, 4 ended with a saddle or a resting form over 0.1 eV lower, and 2 with one that much higher, by up to 23% of the barrier. Binding energies are less sure in proportion. The denser mesh moved 7 of them by 0.03 eV on average (9% of their size, and 0.06 eV at most), and the larger cells moved 10 by 0.04 eV (10%, and 0.14 eV at most).", "host": {"name": "θ-TaN", "structure": "WC type", "space_group": "P-6m2 (187)", "r²SCAN lattice constants, Å": [2.936, 2.936, 2.885], "r²SCAN bulk modulus, GPa": 357, "supercell": "128 sites, at least 11.54 Å from their images", "formation energy, eV per atom": {"r²SCAN": -1.33, "PBEsol": -1.33, "RPBE": -0.94, "optB86b-vdW": -1.33}, "r²SCAN mean Bader charges, e": {"Ta": 1.66, "N": -1.66}, "r²SCAN chemical potentials, in eV from the pure elements'": {"Ta-rich": {"Ta": 0.0, "N": -2.65}, "N-rich": {"Ta": -2.65, "N": 0.0}}}, "values": {"migration barrier, eV": {"r²SCAN": 3.57, "PBEsol": 3.86, "RPBE": 3.59, "optB86b-vdW": 3.72}, "vacancy's formation energy, eV": {"against pure Ta": {"r²SCAN": 3.66, "PBEsol": 3.68, "RPBE": 3.01, "optB86b-vdW": 3.66}, "Ta-rich": {"r²SCAN": 3.66, "PBEsol": 3.68, "RPBE": 3.01, "optB86b-vdW": 3.66}, "N-rich": {"r²SCAN": 1.0, "PBEsol": 1.01, "RPBE": 1.12, "optB86b-vdW": 0.99}}, "activation energy with equilibrium vacancies, eV": {"Ta-rich": {"r²SCAN": 6.01, "PBEsol": 6.27, "RPBE": 5.32, "optB86b-vdW": 6.17}, "N-rich": {"r²SCAN": 3.57, "PBEsol": 3.86, "RPBE": 3.59, "optB86b-vdW": 3.72}}, "binding energy of the lowest pair, eV": {"r²SCAN": 1.22, "PBEsol": 1.26, "RPBE": 1.28, "optB86b-vdW": 1.21}, "activation energy at a fixed concentration of vacancies, eV": {"r²SCAN": 2.35, "PBEsol": 2.6, "RPBE": 2.31, "optB86b-vdW": 2.5}, "r²SCAN binding energy of a pair 5.09 Å apart, partly with the quicker settings, eV": 0.12, "the path's highest hop that moves the guest": {"in which": "the guest moves 2.98 Å", "its top over the lowest pair, eV": {"r²SCAN": 3.19, "PBEsol": 3.46, "RPBE": 3.19, "optB86b-vdW": 3.32}}, "directions": "That barrier is for travel within the (0 0 1) plane or any equivalent. A vacancy that goes further than 5.2 Å from the guest wasn't tried, and might open more directions at that barrier.", "migration barrier in all three dimensions (an upper bound), eV": {"r²SCAN": 4.72, "PBEsol": 4.75, "RPBE": 4.43, "optB86b-vdW": 4.66}, "agreement": "r²SCAN, PBEsol, RPBE and optB86b-vdW put the migration barrier from 3.57 to 3.86 eV, a spread of 8% of r²SCAN's value."}, "rates": {"about": "Each is log₁₀ of a rate in s⁻¹, as ν exp(−E/kT) with that functional's energy. ν is 3.2 THz, the frequency in a sine-shaped well of the limiting hop's r²SCAN height, length and mass. That leaves out the entropy and the number of equivalent hops, which can add two or more decades, and an error of 0.1 eV is 0.75 decades at 400 °C.", "one pair's passages over the highest saddle": {"100 °C": {"r²SCAN": -35.7, "PBEsol": -39.6, "RPBE": -36.0, "optB86b-vdW": -37.7}, "400 °C": {"r²SCAN": -14.2, "PBEsol": -16.4, "RPBE": -14.4, "optB86b-vdW": -15.3}, "800 °C": {"r²SCAN": -4.3, "PBEsol": -5.6, "RPBE": -4.3, "optB86b-vdW": -5.0}}}, "the lowest form, in r²SCAN": {"form": "The guest lies off the sites, 1.44 Å from the nearest. Empty sites: Ta (1.4 Å from the guest), Ta (1.4 Å from the guest).", "guest's nearest atoms' distances, Å": {"N": [1.95, 1.95, 1.95]}, "guest's Bader charge, e": 0.53, "guest's Bader volume, Å³": 17.4, "guest's moment, μB": 0.0, "relaxation volume, Å³": -3.1, "atoms around the guest (x y z from it, Å)": "N 0.00 1.95 0.00; N 1.69 -0.98 0.00; N -1.69 -0.98 0.00; Ta -1.43 2.53 1.45; Ta 1.43 2.53 1.45; Ta -1.43 2.53 -1.45; Ta 1.43 2.53 -1.45; Ta 2.91 -0.03 1.45; Ta -2.91 -0.03 1.45; Ta -2.91 -0.03 -1.45; Ta 2.91 -0.03 -1.45; Ta -1.48 -2.51 1.45; Ta 1.48 -2.51 1.45; Ta 1.48 -2.51 -1.45; Ta -1.48 -2.51 -1.45; N -2.92 1.69 0.00; N 2.92 1.69 0.00; N 0.00 -3.38 0.00; N 0.00 1.79 2.95; N 0.00 1.79 -2.96; N 1.55 -0.90 2.96; N -1.55 -0.90 2.96"}, "the highest saddle, in r²SCAN": {"on a hop in which": "an atom of Ta moves 2.78 Å", "that atom's nearest atoms' distances, Å": {"N": [1.93, 1.93]}, "guest's nearest atoms' distances, Å": {"N": [2.17, 2.17, 2.17, 2.17, 2.61, 2.61], "Ta": [2.66, 2.66]}, "guest's Bader charge, e": 0.34, "guest's Bader volume, Å³": 14.4, "guest's moment, μB": 0.0, "relaxation volume, Å³": -1.2, "atoms around the guest (x y z from it, Å)": "N -1.22 -1.05 -1.46; N -1.22 -1.05 1.46; N 0.30 1.58 -1.46; N 0.30 1.58 1.46; N 1.76 -1.02 -1.63; N 1.76 -1.02 1.64; Ta -1.16 2.39 0.00; Ta -2.65 -0.19 0.00; Ta 0.30 -0.17 -2.86; Ta 0.30 -0.17 2.87; Ta -1.11 -2.70 0.00; Ta 1.78 2.31 0.00; Ta 2.65 -1.52 0.00; N -2.65 1.53 -1.44; N -2.65 1.53 1.44"}, "path": {"about": "Energies here are r²SCAN's with the quicker settings, over form A, which is the lowest with the final ones. These hops can be repeated without end, and each round advances the guest by 2.54 Å along [2 1 0] on average.", "forms": {"A": {"energy, eV": 0.0, "form": "The guest lies off the sites, 1.44 Å from the nearest. Empty sites: Ta (1.4 Å from the guest), Ta (1.4 Å from the guest)."}, "B": {"energy, eV": 0.62, "form": "The guest is on a site of Ta, 0.19 Å from its centre. Empty site: Ta (3.0 Å from the guest)."}}, "hops": [{"from": "B", "to": "B", "in which": "an atom of Ta moves 2.82 Å", "top, eV": 3.03}, {"from": "B", "to": "B", "in which": "the guest moves 2.98 Å", "top, eV": 3.18}, {"from": "B", "to": "B", "in which": "an atom of Ta moves 2.78 Å", "top, eV": 3.57}]}, "run_times": ["r²SCAN relaxation of the perfect supercell, in our DFT code (128 atoms): 56 s on 16 vCPUs (AMD EPYC).", "r²SCAN single points at the full cutoff, on the fine mesh with a search for lower electronic states, and on the coarse mesh, in our DFT code, 7 runs (127 to 128 atoms): 532 to 4,296 s each on 16 vCPUs (AMD EPYC, Intel Xeon).", "single points in PBEsol, RPBE, optB86b-vdW, in our DFT code, 4 runs (127 to 128 atoms): 117 to 5,910 s each on 8 vCPUs (AMD EPYC, Intel Xeon).", "relaxations of a reference crystal or molecule in each functional, in our DFT code, 8 runs (1 to 2 atoms): 5 to 23 s each on 8 vCPUs (AMD EPYC).", "a search for forms and paths with the learned potential PET-OMat-S 1.0, which only proposes structures (127 atoms): 1,407 s on 8 vCPUs (AMD EPYC).", "a stretch of the search for the lowest path, which is many r²SCAN relaxations and elastic bands, in our DFT code, 8 runs (127 atoms): 2 to 6,155 s each on 16 vCPUs (AMD EPYC).", "single points in HSE06, in our DFT code (127 atoms): 2,949 s on 32 vCPUs (AMD EPYC).", "a search for single sites' forms with the learned potential PET-OMat-S 1.0, which only proposes structures, 2 runs (127 to 128 atoms): 169 to 508 s each on 4 vCPUs (AMD EPYC).", "r²SCAN relaxations of one site, in our DFT code, 2 runs (127 to 128 atoms): 99 to 255 s each on 8 vCPUs (AMD EPYC)."]}